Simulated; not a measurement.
{"formula": "LiGaI4", "space_group": "P2_1/c", "property": "spin–orbit splittings at the band edges", "method": {"name": "r²SCAN with spin–orbit coupling", "program": "dft", "known_error": "In our tests on 11 semiconductors with no atom heavier than tellurium, r²SCAN's split-off energies were typically 5% under the measured ones (in Carrier and Wei, arXiv:cond-mat/0403409), while its gaps are usually too narrow, and its spin splittings have had only one test against measurement (Sakano et al., arXiv:1205.3005)."}, "notes": ["The bands, and so the gap, were made self-consistent with spin–orbit coupling, with no atom moved.", "The crystal has an inversion, which with time reversal keeps every level twofold, so no band's spins are split.", "Coordinates of k are in the reciprocal axes of the conventional cell.", "The remaining notes are on the crystal's structure and ground state.", "The gap of a halide in r²SCAN+rVV10 is typically 25 to 35% too narrow, by our tests.", "With spin–orbit coupling a gap in r²SCAN+rVV10 is usually too narrow, so it needn't be nearer the real one than the gap without."], "caution": "Some of these results are doubtful; see the notes after them.", "values": {"r²SCAN_gap_without_the_coupling_eV": 2.8, "r²SCAN_gap_with_the_coupling_eV": 2.5, "valence_top_at": "Γ", "conduction_bottom_at": "near k = (0, 0.33, 0)", "valence_spin_splitting_meV": 0, "valence_spin_splitting_coefficient_α_eV_Å": 0, "conduction_spin_splitting_meV": 0, "conduction_spin_splitting_coefficient_α_eV_Å": 0}, "structure": {"cell": {"a": 8.031, "b": 7.328, "c": 14.659, "beta": 92.67}, "sites": [["Li", "4e", 0.1465, 0.0071, 0.3776], ["Ga", "4e", 0.2974, 0.1743, 0.5986], ["I", "4e", 0.0623, 0.1727, 0.1866], ["I", "4e", 0.1892, 0.6537, 0.0674], ["I", "4e", 0.3129, 0.1704, 0.9436], ["I", "4e", 0.4313, 0.6859, 0.8053]], "relaxed_in": "r²SCAN+rVV10", "starting_structure": "a calculated one from the Materials Project"}, "ground_state": {"method": "r²SCAN+rVV10", "program": "dft", "energy_above_hull_meV_per_atom": 0, "magnetic_order": "none"}, "notes_on_the_results": {"notes": ["Without the coupling, the valence edge at Γ has three levels within 93 meV. With it, the second pair of levels there lies 69 meV lower than the first, and the third 225 meV lower. The closest fit to one threefold level has a split-off energy of 176 meV. That doesn't count as a value, since without the coupling another level lies only 29 meV beyond them, and may be among those pairs.", "Without the coupling, the conduction edge isn't a threefold level that lies clear of the other bands, so it gets no split-off energy.", "The remaining notes are on the crystal's structure and ground state.", "The ground state's band edges weren't searched for again with spin–orbit coupling, so its gap with that may be too wide."]}, "run_times": {"this_property": ["r²SCAN single point (24 atoms, 12 k-points): 24 s on 4 vCPUs (Intel Xeon).", "r²SCAN single point (24 atoms, 48 k-points): 17 s on 16 vCPUs (AMD EPYC).", "r²SCAN single point with band energies, 3 runs (24 atoms, 12 k-points): from 16 s (bands at 21 k-points) to 28 s (bands at 44 k-points) on 16 vCPUs (AMD EPYC), summing to 62 s.", "r²SCAN+SOC single point with band energies (24 atoms, 12 k-points, with a search for the band edges over many further k-points): 33 s on 16 vCPUs (AMD EPYC).", "Together these used 31 vCPU-minutes."]}}